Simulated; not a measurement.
{"formula": "Sb3AsS6", "space_group": "Pmc2_1", "property": "Seebeck coefficient against doping and temperature", "of": {"carriers": "electrons"}, "method": {"name": "Boltzmann equation at a constant relaxation time, on HSE06's bands with spin–orbit coupling, as our own script fitted them to its levels and r²SCAN's", "program": "The DFT code and BoltzTraP2 26.3.1", "known_error": "In our only tests with gaps over 1 eV in r²SCAN, on three oxides and TiCoSb, whose gaps reach 2.2 eV, it fell short of all 14 measured coefficients, typically by a third. Our checks add no k-points between the lines that a note describes, so a value can occasionally be off by several times what they show, above all where many bands cross near an edge, as in a supercell."}, "notes": ["Each mass is that of one parabolic band with as many electrons and the same conductivity or Seebeck coefficient.", "While one sign of carrier conducts, the coefficient depends on how the relaxation time changes with energy, and not on its length. The second set of values has scattering in proportion to the density of states, which in doped crystals missed measurements by more, nearly always falling short, and sometimes had the wrong sign.", "The highest power factor is sought among the dopings of 10¹⁷ to 10²¹ per cm³ that give the coefficient the carriers' own sign, and leave the Fermi level within 0.5 eV of the gap.", "Doping only moves the Fermi level in the static crystal's bands, which is crude at 10²¹ per cm³. Phonon drag and polarons are left out, and whether the crystal can be so doped or so heated isn't calculated.", "The remaining notes are on the crystal's structure and ground state.", "Without spin–orbit coupling, a narrow gap in r²SCAN+rVV10 of a compound of Sb, Te, Hg or Tl can be too wide as well as too narrow."], "caution": "Some of these results are doubtful; see the notes after them.", "values": {"net_doping_per_cm3": [1e+18, 1e+19, 1e+20, 1e+21], "seebeck_coefficient_microvolt_per_K": {"300 K": [-439, -245, -87, -22], "600 K": [-532, -336, -156, -38], "900 K": [-589, -392, -204, -52]}, "seebeck_coefficient_with_scattering_by_density_of_states_microvolt_per_K": {"300 K": [-390, -198, -42, -27], "600 K": [-472, -276, -98, -40], "900 K": [-528, -332, -148, -46]}, "seebeck_coefficient_by_axis_microvolt_per_K": {"a": {"300 K": [-440, -246, -91, -24], "600 K": [-538, -342, -164, -41], "900 K": [-597, -400, -213, -55]}, "b": {"300 K": [-434, -240, -70, -14], "600 K": [-502, -304, -110, 2], "900 K": [-536, -339, -142, -18]}, "c": {"300 K": [-439, -245, -83, 5], "600 K": [-524, -328, -143, 0], "900 K": [-569, -372, -180, -18]}}, "conductivity_over_relaxation_time_1e18_per_ohm_m_s": {"300 K": [0.063, 0.62, 5.5, 32], "600 K": [0.054, 0.54, 4.8, 31], "900 K": [0.047, 0.46, 4.3, 30]}, "conductivity_over_relaxation_time_by_axis_1e18_per_ohm_m_s": {"a": {"300 K": [0.15, 1.4, 13, 90], "600 K": [0.13, 1.3, 12, 88], "900 K": [0.11, 1.1, 11, 84]}, "b": {"300 K": [0.028, 0.28, 2.3, 2.9], "600 K": [0.021, 0.21, 1.7, 2.6], "900 K": [0.015, 0.15, 1.2, 2.6]}, "c": {"300 K": [0.015, 0.15, 1.3, 4.1], "600 K": [0.013, 0.13, 1.1, 4.0], "900 K": [0.011, 0.1, 0.93, 3.9]}}, "undoped_seebeck_coefficient_microvolt_per_K": {"900 K": -487}, "undoped_seebeck_coefficient_with_scattering_by_density_of_states_microvolt_per_K": {"900 K": -777}, "undoped_seebeck_coefficient_by_axis_microvolt_per_K": {"a": {"900 K": -577}, "b": {"900 K": -167}, "c": {"900 K": null}}, "undoped_conductivity_over_relaxation_time_1e18_per_ohm_m_s": {"900 K": 0.0015}, "undoped_conductivity_over_relaxation_time_by_axis_1e18_per_ohm_m_s": {"a": {"900 K": 0.0034}, "b": {"900 K": 0.00059}, "c": {"900 K": 0.0004}}, "undoped_carriers_of_each_sign_per_cm3": {"900 K": 2.4e+16}, "fermi_level_above_the_conduction_band_bottom_eV": {"300 K": [-0.07, 0.0, 0.1, 0.4], "600 K": [-0.19, -0.07, 0.08, 0.4], "900 K": [-0.35, -0.17, 0.03, 0.39]}, "conductivity_mass_in_electron_masses": {"300 K": [0.45, 0.45, 0.51, 0.87], "600 K": [0.52, 0.53, 0.58, 0.9], "900 K": [0.6, 0.61, 0.65, 0.94]}, "seebeck_mass_in_electron_masses": {"300 K": [0.65, 0.65, 0.66, 0.74], "600 K": [0.68, 0.68, 0.7, 0.64], "900 K": [0.7, 0.7, 0.71, 0.59]}, "highest_power_factor_over_relaxation_time_1e10_W_per_m_K2_s": {"300 K": 4.8, "600 K": 12, "900 K": 19}, "doping_at_that_power_factor_per_cm3": {"300 K": 4e+19, "600 K": 1e+20, "900 K": 2e+20}, "seebeck_coefficient_at_that_power_factor_microvolt_per_K": {"300 K": -142, "600 K": -146, "900 K": -154}, "gap_of_these_bands_eV": 1.42}, "structure": {"cell": {"a": 3.766, "b": 11.061, "c": 11.528}, "sites": [["Sb", "2a", 0, 0.0827, 0], ["Sb", "2a", 0, 0.2861, 0.3198], ["Sb", "2b", 0.5, 0.2232, 0.6129], ["As", "2b", 0.5, 0.4296, 0.9162], ["S", "2a", 0, 0.0628, 0.6706], ["S", "2a", 0, 0.3148, 0.8452], ["S", "2a", 0, 0.3834, 0.512], ["S", "2b", 0.5, 0.1324, 0.4167], ["S", "2b", 0.5, 0.1965, 0.0947], ["S", "2b", 0.5, 0.4495, 0.257]], "relaxed_in": "r²SCAN+rVV10", "starting_structure": "a calculated one from the Materials Project"}, "ground_state": {"method": "r²SCAN+rVV10", "program": "dft", "energy_above_hull_meV_per_atom": 20, "magnetic_order": "none"}, "notes_on_the_results": {"notes": ["The bands are r²SCAN's, corrected by a fit to HSE06's own levels at 38 k-points. Near the edges the fit misses a point that is left out of it by about 5 meV, on average.", "The bands have a gap of 1.42 eV, against a gap of 1.04 eV in r²SCAN with spin–orbit coupling.", "Within 0.3 eV of their bottom, the conduction bands have minima at the zone-boundary point k = (0, 0.5, 0) (one valley) and at the zone-boundary point k = (0, 0.5, 0.5) (one valley, in one spin–orbit branch, 0.15 eV higher). Here k is in the reciprocal axes of the conventional cell. Valleys with a barrier of under 15 meV between them count as one. Where the coupling parts the spins, a valley that is named for a point may lie beside it. Where two bands cross, the interpolation can make the crossing look like a valley.", "The sums count the calculated bands' states within 1.2 eV of the band edges, with BoltzTraP2's limit on the Fermi function's argument (fd._FD_XMAX) set to 60. For the second set, our script finds the mean squared velocity at each energy in bins of 0.005 meV, on up to eight randomly shifted k-meshes.", "BoltzTraP2 interpolated the bands from 232 k-points that symmetry leaves distinct, and misses further points near the edges by about 2 meV. The crystal's lattice planes lie up to 11.5 Å apart, so each k-point near a band edge was put on a line of 12 across the zone, at right angles to those planes. As a check, the sums were repeated with lines of half as many, and with a Fourier series that is smoother from one line to the next, each time with other random shifts. That changes the given tables of Seebeck coefficients and conductivities by 3% or less, with a coefficient's size taken as at least 86 μV/K and at most 500. Any that it changes by over 5%, or doesn't give, is null, as is an axis's coefficient wherever its conductivity is. So is any mass or power factor that rests on one, or itself changes by over 10%, or whose best doping isn't settled.", "The undoped values hang on the gap, and the coefficient above all on the assumption that electrons and holes have the same relaxation time. At 900 K they hold only for a perfect crystal, since a real one's defects can outnumber so few carriers. At 300 and 600 K so few carriers cross the gap that they aren't given.", "The values without an axis are for grains of all orientations side by side. It can conduct under 5% as well along b and along c as it does at best, so the coefficient there is of little use, and a few carriers of the other sign can set it."]}, "run_times": {"this_property": ["r²SCAN single point, 2 runs (20 atoms): 19 s (20 k-points) and 45 s (90 k-points) on 4 vCPUs (Intel Xeon).", "r²SCAN single point with band energies (20 atoms, 20 k-points, bands at 60 k-points): 15 s on 16 vCPUs (AMD EPYC).", "r²SCAN single point with band energies, 2 runs (20 atoms, 20 k-points): 26 s (bands at 26 k-points) and 27 s (bands at 19 k-points) on 4 vCPUs.", "r²SCAN+SOC single point with band energies, 7 runs (20 atoms, 20 k-points): from 20 s (bands at 8 k-points) to 2.5 min (bands at 57 k-points) on 16 vCPUs, summing to 9.2 min.", "Gaussian-process model of a hybrid's correction to the bands, 3 runs: 1 to 2 s each on 4 vCPUs (Intel Xeon), summing to 5 s.", "HSE06+SOC single point with band energies, 5 runs (20 atoms, 12 k-points, bands at 6 k-points, light settings): 3.2 to 4.7 min each on 32 vCPUs (AMD EPYC), summing to 21 min.", "BoltzTraP2, band interpolation and Boltzmann transport, 3 runs (20 atoms, 30 bands): from 15 s to 21 s (both of those: 232 irreducible k-points) on 4 vCPUs (AMD EPYC), summing to 56 s.", "BoltzTraP2, band interpolation and search for valleys (20 atoms, 30 bands, 125 irreducible k-points): 3 s on 4 vCPUs (AMD EPYC).", "Together these used 14 vCPU-hours."]}}